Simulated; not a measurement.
{"formula": "Ag5Zn", "space_group": "P-62m", "property": "orbital make-up of the electronic states", "method": {"name": "r²SCAN, with Löwdin's projections of the states", "program": "our DFT code", "known_error": "In our tests on 61 crystals, our DFT code and VASP agreed within 0.05 eV on a centre and 1 point on a share nine times in ten, but another choice of orbitals often changes a share by 10 to 60% of itself, and typically moves a centre by 0.1 eV, or by 0.3 for an early metal's d and 0.7 for a metal's p."}, "notes": ["Our DFT code projects the states on free atoms' orbitals, made orthogonal by Löwdin's method, and our own script averages over energy, so counts and shares are approximate.", "A shell's centre is the mean energy of the middle 80% of its filled states, over all its element's atoms, and its marks are the means around their 10% and 90% points. Its count includes its share of the bonds, so a formally empty shell has one too.", "In our tests against measurement (in arXiv:1505.05245 and arXiv:2007.11150), r²SCAN put the d states of Zn and Cd 1.6 to 3.2 eV too high.", "Energies are from the Fermi level, and states are counted down to −12 eV, or −17 for Zn 3d. A shell may have gaps between its marks, so its centre is a mean and needn't be a level. Weight in a distant band can pull a mark far out, and the centre too.", "Densities of states are of both spins, and are converged to about 5%, except beside narrow peaks and in dips. Those at the Fermi level are averaged over about 0.1 eV, so beside a steep edge they take in its tail."], "caution": "Some of these results are doubtful; see the notes after them.", "values": {"filled_shells": {"Ag 4d": {"electrons_per_atom": 9.9, "centre_eV": -4.9, "lower_mark_eV": -6.3, "upper_mark_eV": -3.6}, "Zn 3d": {"electrons_per_atom": 10.0, "centre_eV": -7.62, "lower_mark_eV": -7.7, "upper_mark_eV": -7.0}}, "states_at_the_fermi_level_per_eV_per_atom": 0.25, "mean_states_per_eV_per_atom_in_ranges_from_the_fermi_level": {"−1.5 to 0 eV": 0.26, "−0.3 to 0 eV": 0.27, "0 to 0.3 eV": 0.24, "0 to 1.5 eV": 0.26}, "shares_at_the_fermi_level_percent": {"Ag 4d": 11, "the rest": 88}, "states_at_the_fermi_level_per_eV_per_atom_of_its_element": {"Ag 4d": 0.035, "Zn 3d": 0.004}}, "structure": {"cell": {"a": 4.984, "c": 4.672}, "sites": [["Ag", "2c", "1/3", "2/3", 0], ["Ag", "3g", 0.3266, 0, 0.5], ["Zn", "1a", 0, 0, 0]], "relaxed_in": "r²SCAN", "starting_structure": "a calculated one, made by putting other elements into a structure from the Materials Project or the Crystallography Open Database and relaxing it with the learned potential PET-OMat"}, "ground_state": {"method": "r²SCAN", "program": "our DFT code", "energy_above_hull_meV_per_atom": 13, "magnetic_order": "none"}, "notes_on_the_results": {"notes": ["Within 1.5 eV of the Fermi level the density of states, per eV and atom and averaged over about 0.1 eV, is highest (0.28) at −0.65 eV. Within 1.5 eV of the Fermi level it is lowest (0.24) at +0.25 eV.", "The rest of the states lies in shells that aren't named, such as most elements' outer s, or in no orbital, as between the atoms. At the Fermi level it is so large that the named shells are a poor description. Most metals' empty p shells aren't projected on, so their neighbours' counts and shares take in part of that weight."]}, "run_times": {"this_property": ["Our DFT code, r²SCAN single point with density of states (6 atoms, 8×8×8 k-mesh, 3,150-point k-mesh for the density of states): 52 s on 4 vCPUs (AMD EPYC)."]}}